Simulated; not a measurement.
{"formula": "HfP2", "space_group": "Pnma", "property": "plasma frequency and Fermi velocity", "method": {"name": "r²SCAN", "program": "The DFT code and BoltzTraP2 26.3.1", "known_error": "In our tests on 28 metals, its plasma frequencies missed the measured ones by 13% in the median and were mostly too high, most of all in the magnets Fe and FeSn, at 1.7 and 2.6 times the measured."}, "notes": ["BoltzTraP2 interpolated the bands from 1218 irreducible k-points. The sums over the Fermi surface are at 300 K, without spin–orbit coupling. The plasma frequency is Drude's, unscreened. All electrons are taken to have one mean free path λ, which isn't calculated. Correlations that make electrons heavier are left out.", "The remaining notes are on the crystal's structure and ground state.", "A real form can lie above another if it is made at high pressure or temperature. DFT can also misrank two forms, as r²SCAN puts rutile above anatase, and hcp Co above bcc."], "caution": "The crystal's structure or ground state is in some doubt; see the notes after the results.", "structure": {"cell": {"a": 6.475, "b": 3.506, "c": 8.672}, "sites": [["Hf", "4c", 0.2205, 0.25, 0.1633], ["P", "4c", 0.0933, 0.25, 0.8557], ["P", "4c", 0.1088, 0.25, 0.4607]], "relaxed_in": "r²SCAN", "starting_structure": "a calculated one from the Materials Project"}, "values": {"plasma_frequency_eV": 2.09, "rms_fermi_velocity_1e5_m_per_s": 4.88, "resistivity_times_mean_free_path_1e-16_ohm_m2": 60.0, "lowest_plasma_frequency_eV": 1.47, "highest_plasma_frequency_eV": 2.48, "resistivity_times_mean_free_path_along_best_axis_1e-16_ohm_m2": 40.8, "resistivity_times_mean_free_path_along_worst_axis_1e-16_ohm_m2": 108}, "ground_state": {"method": "r²SCAN", "program": "dft", "energy_above_hull_meV_per_atom": 6, "magnetic_order": "none"}, "notes_on_the_results": {"notes": ["The plasma frequency is 2.48 eV along a, 2.18 along b and 1.47 along c, with a root mean square of 2.09.", "The resistivity times λ is 40.8 × 10⁻¹⁶ Ω m² along a, 61.6 along b and 108 along c, with a harmonic mean of 60.0.", "The remaining notes are on the crystal's structure and ground state.", "The crystal lies 6 meV per atom above another structure of this formula, one from Alexandria in space group I4/mcm."]}, "run_times": {"this_property": ["r²SCAN single point with band energies, 7 runs (12 atoms, 240 k-points): from 10 s (bands at 75 k-points) to 86 s (bands at 1,218 k-points) on 16 vCPUs, summing to 3.5 min.", "BoltzTraP2, band interpolation and Boltzmann transport, 4 runs (12 atoms, 6 bands): from 4 s (75 irreducible k-points) to 9 s (1,218 irreducible k-points) on 4 vCPUs (AMD EPYC), summing to 22 s.", "Together these used 57 vCPU-minutes."]}}